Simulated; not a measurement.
{"formula": "CaNb6Sn6", "space_group": "P6/mmm", "property": "orbital make-up of the electronic states", "method": {"name": "r²SCAN, with Löwdin's projections of the states", "program": "our DFT code", "known_error": "In our tests on 61 crystals, our DFT code and VASP agreed within 0.05 eV on a centre and 1 point on a share nine times in ten, but another choice of orbitals often changes a share by 10 to 60% of itself, and typically moves a centre by 0.1 eV, or by 0.3 for an early metal's d and 0.7 for a metal's p."}, "notes": ["Our DFT code projects the states on free atoms' orbitals, made orthogonal by Löwdin's method, and our own script averages over energy, so counts and shares are approximate.", "A shell's centre is the mean energy of the middle 80% of its filled states, over all its element's atoms, and its marks are the means around their 10% and 90% points. Its count includes its share of the bonds, so a formally empty shell has one too.", "Energies are from the Fermi level, and states are counted down to −17 eV. A shell may have gaps between its marks, so its centre is a mean and needn't be a level. Weight in a distant band can pull a mark far out, and the centre too.", "Densities of states are of both spins, and are converged to about 5%, except beside narrow peaks and in dips. Those at the Fermi level are averaged over about 0.1 eV, so beside a steep edge they take in its tail.", "The rest of the states lies in shells that aren't named, such as most elements' outer s, or in no orbital, as between the atoms. Most metals' empty p shells aren't projected on, so their neighbours' counts and shares take in part of that weight.", "The empty d shell of Ca is projected on for the shares, and not for the counts.", "The d shell of Ca is wide enough to take in part of the neighbours' states, so its weight at the Fermi level can be too high.", "These states are calculated without spin–orbit coupling, which would split Sn 5p."], "structure": {"cell": {"a": 5.789, "c": 9.721}, "sites": [["Ca", "1a", 0, 0, 0], ["Nb", "6i", 0.5, 0, 0.2509], ["Sn", "2c", "1/3", "2/3", 0], ["Sn", "2d", "1/3", "2/3", 0.5], ["Sn", "2e", 0, 0, 0.308]], "relaxed_in": "r²SCAN", "starting_structure": "a calculated one, made by putting other elements into a structure from the Materials Project or the Crystallography Open Database and relaxing it with the learned potential PET-OMat"}, "values": {"filled_shells": {"Nb 4d": {"electrons_per_atom": 4.4, "centre_eV": -1.91, "lower_mark_eV": -4.8, "upper_mark_eV": -0.4}, "Sn 5s": {"electrons_per_atom": 1.4, "centre_eV": -7.6, "lower_mark_eV": -9.1, "upper_mark_eV": -4.4}, "Sn 5p": {"electrons_per_atom": 2.8, "centre_eV": -2.58, "lower_mark_eV": -5.2, "upper_mark_eV": -0.8}}, "states_at_the_fermi_level_per_eV_per_atom": 0.38, "mean_states_per_eV_per_atom_in_ranges_from_the_fermi_level": {"−1.5 to 0 eV": 0.81, "−0.3 to 0 eV": 0.61, "0 to 0.3 eV": 0.27, "0 to 1.5 eV": 0.49}, "shares_at_the_fermi_level_percent": {"Nb 4d": 72, "Sn 5p": 18, "Ca 3d": 4, "Sn 5s": 2, "the rest": 4}, "states_at_the_fermi_level_per_eV_per_atom_of_its_element": {"Ca 3d": 0.21, "Nb 4d": 0.59, "Sn 5s": 0.017, "Sn 5p": 0.15}}, "ground_state": {"method": "r²SCAN", "program": "our DFT code", "energy_above_hull_meV_per_atom": 0, "magnetic_order": "none"}, "notes_on_the_results": {"notes": ["Within 1.5 eV of the Fermi level the density of states, per eV and atom and averaged over about 0.1 eV, is highest (1.22) at the lower end of that range. Within 1.5 eV of the Fermi level it is lowest (0.24) at +0.20 eV."]}, "run_times": {"this_property": ["Our DFT code, r²SCAN single point with density of states, 2 runs (13 atoms, 196 k-points, 1,183-point k-mesh for the density of states): 16 s each on 16 vCPUs (AMD EPYC).", "Of these, the runs added for the analysis of the shells (methods run: r²SCAN) used 4.3 vCPU-minutes.", "Of these, the runs added for the analysis of the Fermi level (methods run: r²SCAN) used 4.3 vCPU-minutes.", "A calculation may also rest on runs that weren't added for it."]}}